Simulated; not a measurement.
{"formula": "La2Pt4GaSb3", "space_group": "P-4m2", "property": "plasma frequency and Fermi velocity", "method": {"name": "r²SCAN", "program": "The DFT code and BoltzTraP2 26.3.1", "known_error": "In our tests on 28 metals, its plasma frequencies missed the measured ones by 13% in the median and were mostly too high, most of all in the magnets Fe and FeSn, at 1.7 and 2.6 times the measured."}, "notes": ["BoltzTraP2 interpolated the bands from 234 irreducible k-points. The sums over the Fermi surface are at 300 K, without spin–orbit coupling. The plasma frequency is Drude's, unscreened. All electrons are taken to have one mean free path λ, which isn't calculated. Correlations that make electrons heavier are left out."], "values": {"plasma_frequency_eV": 4.23, "rms_fermi_velocity_1e5_m_per_s": 6.22, "resistivity_times_mean_free_path_1e-16_ohm_m2": 18.5, "lowest_plasma_frequency_eV": 3.36, "highest_plasma_frequency_eV": 4.61, "resistivity_times_mean_free_path_along_best_axis_1e-16_ohm_m2": 15.6, "resistivity_times_mean_free_path_along_worst_axis_1e-16_ohm_m2": 28.9}, "structure": {"cell": {"a": 4.568, "c": 10.523}, "sites": [["La", "2g", 0, 0.5, 0.2472], ["Pt", "1a", 0, 0, 0], ["Pt", "1b", 0.5, 0.5, 0], ["Pt", "2g", 0, 0.5, 0.619], ["Ga", "1c", 0.5, 0.5, 0.5], ["Sb", "1d", 0, 0, 0.5], ["Sb", "2g", 0, 0.5, 0.8671]], "relaxed_in": "r²SCAN", "starting_structure": "a calculated one from the Alexandria database"}, "ground_state": {"method": "r²SCAN", "program": "dft", "energy_above_hull_meV_per_atom": 21, "magnetic_order": "none"}, "notes_on_the_results": {"notes": ["The plasma frequency is 4.61 eV in the ab plane and 3.36 along c, with a root mean square of 4.23. On their own k-mesh, these sums have 0.39 states per eV and atom at the Fermi level.", "The resistivity times λ is 15.6 × 10⁻¹⁶ Ω m² in the ab plane and 28.9 along c, with a harmonic mean of 18.5."]}, "run_times": {"this_property": ["r²SCAN single point with band energies (10 atoms, 196 k-points, bands at 42 k-points): 29 s on 4 vCPUs (Intel Xeon).", "r²SCAN single point with band energies, 4 runs (10 atoms, 196 k-points): from 15 s (bands at 105 k-points) to 31 s (bands at 320 k-points) on 16 vCPUs, summing to 89 s.", "BoltzTraP2, band interpolation and Boltzmann transport, 3 runs (10 atoms, 5 bands): from 3 s (42 irreducible k-points) to 5 s (234 irreducible k-points) on 4 vCPUs (AMD EPYC), summing to 11 s.", "Together these used 26 vCPU-minutes."]}}